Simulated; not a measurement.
{"formula": "Cs3Hg2CdF9", "space_group": "P-3m1", "property": "band gap under pressure", "method": {"name": "r²SCAN, from cells of slightly less and more volume with the shape and atoms relaxed, at 0 K", "program": "dft", "known_error": "In our tests of r²SCAN on nine mostly stiff crystals without moments, the gap's dE/d ln V was on average 1.0 eV from the measured one and its dE/dP 7 meV per GPa, though a soft crystal's error per GPa can be many times that."}, "notes": ["The slopes leave out spin–orbit coupling, which can change them.", "The remaining notes are on the crystal's structure and ground state.", "The gap of a halide in r²SCAN is typically 25 to 35% too narrow, by our tests."], "caution": "Some of these results are doubtful; see the notes after them.", "values": {"gap_slope_with_pressure_meV_per_GPa": 10.4, "gap_slope_with_log_volume_eV": -0.64, "least_direct_gap_slope_with_log_volume_eV": -1.13, "hydrostatic_bulk_modulus_GPa": 61.9}, "structure": {"cell": {"a": 6.432, "c": 7.88}, "sites": [["Cs", "1a", 0, 0, 0], ["Cs", "2d", "1/3", "2/3", 0.331], ["Hg", "2d", "1/3", "2/3", 0.828], ["Cd", "1b", 0, 0, 0.5], ["F", "3e", 0.5, 0, 0], ["F", "6i", 0.1634, 0.8366, 0.6624]], "relaxed_in": "r²SCAN", "starting_structure": "a calculated one from the Alexandria database"}, "ground_state": {"method": "r²SCAN", "program": "dft", "energy_above_hull_meV_per_atom": 0, "band_gap_eV": 1.96, "band_gap_with_spin_orbit_eV": 1.86, "magnetic_order": "none"}, "notes_on_the_results": {"notes": ["With 2% less and more volume (steps of 0.02 in ln V), and the shape and atoms relaxed, the pressure changes by +1.30 and −1.18 GPa, which is a bulk modulus of 61.9 GPa. Each 1% of volume changes a by 0.33% and c by 0.33%.", "The r²SCAN gap changes by +12 meV when squeezed and by −13 meV when stretched, so dE/d ln V is −0.64 eV and dE/dP is 10.4 meV per GPa.", "The least direct gap changes by +22 meV when squeezed and by −23 meV when stretched, so its dE/d ln V is −1.13 eV and its dE/dP is 18.2 meV per GPa.", "A slope of under 1 eV in the volume is within the method's error, so even its sign is unsure."]}, "run_times": {"this_property": ["r²SCAN relaxation in a fixed cell, 5 runs (15 atoms, 144 k-points): from 6 s (1 step) to 20 s (4 steps) on 16 vCPUs (Intel Xeon), summing to 65 s.", "r²SCAN single point with band energies, 3 runs (15 atoms, 36 k-points, bands at 36 k-points): 20 to 21 s each on 4 vCPUs (Intel Xeon), summing to 62 s.", "Together these used 21 vCPU-minutes."]}}